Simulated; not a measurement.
{"formula": "ZrP2S6", "space_group": "P4_2/m", "property": "spin–orbit splittings at the band edges", "method": {"name": "r²SCAN with spin–orbit coupling", "program": "dft", "known_error": "In our tests on 11 semiconductors with no atom heavier than tellurium, r²SCAN's split-off energies were typically 5% under the measured ones (in Carrier and Wei, arXiv:cond-mat/0403409), while its gaps are usually too narrow, and its spin splittings have had only one test against measurement (Sakano et al., arXiv:1205.3005)."}, "notes": ["The bands, and so the gap, were made self-consistent with spin–orbit coupling, with no atom moved.", "The crystal has an inversion, which with time reversal keeps every level twofold, so no band's spins are split.", "The remaining notes are on the crystal's structure and ground state.", "The gap in r²SCAN is typically 20 to 30% too narrow, by our tests."], "values": {"r²SCAN_gap_without_the_coupling_eV": 1.9, "r²SCAN_gap_with_the_coupling_eV": 1.89, "valence_top_at": "Γ", "conduction_bottom_at": "M", "valence_spin_splitting_meV": 0, "valence_spin_splitting_coefficient_α_eV_Å": 0, "conduction_spin_splitting_meV": 0, "conduction_spin_splitting_coefficient_α_eV_Å": 0}, "structure": {"cell": {"a": 6.799, "c": 9.548}, "sites": [["Zr", "2e", 0, 0, 0.25], ["P", "4j", 0.0554, 0.3431, 0], ["S", "4j", 0.1807, 0.8405, 0], ["S", "8k", 0.2071, 0.3067, 0.1791]], "relaxed_in": "r²SCAN", "starting_structure": "a calculated one from the Materials Project"}, "ground_state": {"method": "r²SCAN", "program": "dft", "energy_above_hull_meV_per_atom": 0, "magnetic_order": "none"}, "notes_on_the_results": {"notes": ["Without the coupling, neither edge is a threefold level that lies clear of the other bands, so no split-off energy is given."]}, "run_times": {"this_property": ["r²SCAN+SOC single point with band energies (18 atoms, 36 k-points, with a search for the band edges): 6.1 min on 16 vCPUs (AMD EPYC)."]}}